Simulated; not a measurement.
{"formula": "CaMgPt4", "space_group": "F-43m", "property": "electric field gradients and quadrupole couplings", "method": {"name": "r²SCAN", "program": "dft", "known_error": "These runs use's own PAW data, which differ from the ground state's."}, "notes": ["The gradients are for atoms at rest. Vzz is the tensor's principal value of largest size.", "Spin–orbit coupling is left out, which can move the gradients at and beside Pt. In our tests it moved some heavy elements' by next to nothing, and Bi's in Bi₂Se₃ by over half.", "We haven't compared a gradient at Pt with measurement, so the known error doesn't cover it."], "values": {"sites": {"Ca": {"Vzz_1e21_V_per_m2": 0.0}, "Mg": {"Vzz_1e21_V_per_m2": 0.0}, "Pt": {"Vzz_1e21_V_per_m2": -24.2, "asymmetry": 0.0, "Vzz_axis": "along ⟨111⟩"}}}, "structure": {"cell": {"a": 7.548}, "sites": [["Ca", "4a", 0, 0, 0], ["Mg", "4c", 0.25, 0.25, 0.25], ["Pt", "16e", 0.6246, 0.6246, 0.6246]], "relaxed_in": "r²SCAN", "starting_structure": "a calculated one from the Alexandria database"}, "ground_state": {"method": "r²SCAN", "program": "dft", "energy_above_hull_meV_per_atom": 59, "magnetic_order": "none"}, "notes_on_the_results": {"notes": ["Among the atoms of Pt, Vzz lies along 4 different directions.", "By Löwdin's projections in the DFT code, Pt's d orbitals hold 9.08 electrons, and dxy + dx²−y² − (dxz + dyz)/2 − dz² is +0.19, with z along the axis of Vzz. These counts move charge from anions to cations, so they compare only between sites with like neighbours, and to about 0.03 electron. A positive imbalance makes Vzz more positive, but uneven p orbitals, which aren't counted, often outweigh it.", "The gradient at Pt is what is left of large parts that cancel."]}, "run_times": {"this_property": ["r²SCAN single point with electric field gradients (6 atoms, 15×15×15 k-mesh): 27 s on 4 vCPUs (Intel Xeon).", "r²SCAN single point with electric field gradients on a coarser k-mesh as a check (6 atoms, 12×12×12 k-mesh): 11 s on 4 vCPUs (Intel Xeon).", "r²SCAN single point (6 atoms, 9×9×9 k-mesh): 14 s on 4 vCPUs (AMD EPYC).", "Together these used 3.5 vCPU-minutes."]}}